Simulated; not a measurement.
{"formula": "RbLiInBr3", "space_group": "P2_1/m", "property": "effective masses", "method": {"name": "r²SCAN+rVV10 without spin–orbit coupling or phonons, as the bare bands' conductivity masses, averaged over each edge's carriers at 300 K", "program": "The DFT code and BoltzTraP2 26.3.1", "known_error": "We have no test on bands as narrow as its holes', whose masses depend strongly on the functional, and whose real carriers often hop as small polarons, while in our tests the electrons' masses of 12 semiconductors were 8% off HSE06's."}, "notes": ["A carrier's mass is the harmonic mean over directions.", "The distance to the next band is the least at one k-point, among the states within 0.1 eV of the edge.", "Spin–orbit coupling on its heavy atoms can change the masses markedly.", "Values are capped at 50 mₑ. A heavier mass is only rough, and the interpolation's noise can make it far too light.", "Coordinates of k are in the reciprocal axes of the conventional cell.", "The remaining notes are on the crystal's structure and ground state.", "The gap of a halide in r²SCAN+rVV10 is typically 25 to 35% too narrow, by our tests."], "structure": {"cell": {"a": 9.851, "b": 4.353, "c": 9.905, "beta": 93.48}, "sites": [["Rb", "2e", 0.1865, 0.25, 0.1398], ["Li", "2e", 0.5886, 0.25, 0.099], ["In", "2e", 0.1896, 0.25, 0.6138], ["Br", "2e", 0.5298, 0.25, 0.842], ["Br", "2e", 0.8393, 0.25, 0.1315], ["Br", "2e", 0.8918, 0.25, 0.6177]], "relaxed_in": "r²SCAN+rVV10", "starting_structure": "a calculated one from the Alexandria database"}, "values": {"electron_mass_mₑ": 1.2, "electron_masses_by_direction_mₑ": {"normal to the bc plane": 0.8, "along b": 1.1, "along c": 4.4}, "electron_density_of_states_mass_mₑ": 1.4, "effective_density_of_conduction_states_at_300_K_per_cm3": 4.3e+19, "conduction_bottom_at": "zone-boundary point k = (0.5, 0, −0.5)", "distance_to_the_next_conduction_band_eV": 0.55, "hole_mass_mₑ": 9.4, "hole_masses_by_direction_mₑ": {"along b": 5.4, "at 3° from [101]": 8.6, "at 2° from [10−1]": "over 50"}, "hole_density_of_states_mass_mₑ": 9.7, "effective_density_of_valence_states_at_300_K_per_cm3": 7.6e+20, "valence_top_at": "near k = (0, 0.14, 0)", "distance_to_the_next_valence_band_eV": 0.33}, "ground_state": {"method": "r²SCAN+rVV10", "program": "dft", "energy_above_hull_meV_per_atom": 50, "magnetic_order": "none"}, "notes_on_the_results": {"notes": ["Holes, whose edge lies at a point near k = (0, 0.14, 0): 5.36 mₑ along b, 8.63 at 3° from [101] and 66 at 2° from [10−1], with a harmonic mean of 9.44. Their density-of-states mass, with all bands and valleys, is 9.73 mₑ. At the edge's own wavevector, the next band lies 0.58 eV lower. Among the states within 0.1 eV of the edge, that vertical distance falls to about 0.33 eV."]}, "run_times": {"this_property": ["r²SCAN+rVV10 single point with band energies, 5 runs (12 atoms, 24 k-points): from 6 s (bands at 40 k-points) to 21 s (bands at 320 k-points) on 16 vCPUs, summing to 61 s.", "r²SCAN+rVV10 single point with band energies (12 atoms, 24 k-points, bands at 1 k-point): 12 s on 4 vCPUs (Intel Xeon).", "BoltzTraP2, band interpolation and Boltzmann transport (12 atoms, 4 bands, 538 irreducible k-points): 5 s on 4 vCPUs (AMD EPYC).", "Together these used 17 vCPU-minutes."]}}